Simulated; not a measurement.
{"title": "On fluorinated rutile SnO₂(110), with 9.3 F per nm², one Sn atom takes 4 C₂H₅ in exchange for the surface's halide", "sort": "ligand exchange", "process": "A model of a step in thermal atomic layer etching. Materials and reagents are varied systematically, so this pair needn't be a known or workable etch.", "surface": "fluorinated rutile SnO₂(110), with 9.3 F per nm². The reacting atom is one of the top Sn atoms, chosen for its bonds to F. It starts with 5 O and 1 F as neighbours, of which 1 F is terminal.", "notation": "Each energy is that of its equation's right side less the left, so it's negative where energy is released. What isn't in square brackets is a gas.", "series": [{"series": "On fluorides and fluorinated surfaces, a metal atom takes 4 C₂H₅ in exchange for the surface's halide", "what_changes": "the surface", "here": "fluorinated rutile SnO₂(110), with 9.3 F per nm²"}, {"series": "On fluorinated rutile SnO₂(110), with 9.3 F per nm², one Sn atom takes 4 of an anionic ligand in exchange for the surface's halide", "what_changes": "the ligand", "here": "C₂H₅"}, {"series": "On fluorinated rutile SnO₂(110), with 9.3 F per nm², one Sn atom takes one C₂H₅ after another", "what_changes": "their number", "here": 4}, {"series": "On fluorides and fluorinated surfaces, a metal atom takes as many C₂H₅ as its valence", "what_changes": "the surface", "here": "fluorinated rutile SnO₂(110), with 9.3 F per nm²"}], "method": {"slab": "The slab was cut from the bulk crystal, with 4 trilayers, of which the lowest 2 are held. Some of the top layer's O were each exchanged for two F, at places that were sought with the learned potential PET-MAD and ranked in r²SCAN+rVV10. Its back has the same ending, which is held too. For this record DFT relaxed all but the 78 held atoms of the slab's 156 (Sn₄₈O₈₄F₂₄), in a periodic cell of 11.71 by 11.71 Å at 70° (1.29 nm²) that is 35 Å high.", "dft": "Plane-wave PAW DFT in our DFT code, with a cutoff of 570 eV (around which the plane waves fade out), the Γ point alone, Gaussian smearing of 0.02 eV and a dipole correction. Each gas is one molecule in a box, at the same cutoff. Structures were converged on r²SCAN+rVV10's own forces, to 0.03 eV/Å unless a doubt says otherwise, by our optimiser, in which a learned potential only chooses the next point. Each energy is then a single point with a search for lower electronic states, magnetic ones included. The values in HSE06-D3(BJ), rev-vdW-DF2, RPBE and ωB97M-V are such single points on r²SCAN+rVV10's structures, and not those methods' own minima or saddles. RPBE has no dispersion term, so can put a state that dispersion binds, as it does a large adsorbed molecule, far too high.", "search": "Each changed surface was searched with the potential PET-MAD-S 1.6, learned from r²SCAN without spin, with D3(BJ) added, in 432 to 768 relaxations from random starts, short hot dynamics, ligands placed anew and hops of anions. Only forms in which every ligand is whole and bonded to the reacting atom, and no other metal atom has moved by over 1.6 Å, were counted. Those counts include a deeper search, from new starts and with more moves of anions, for the surface with 3 C₂H₅ on its Sn atom and 3 F fewer, the surface with 4 C₂H₅ on its Sn atom and 4 F fewer and the surface without its Sn atom and 4 F. The vacancy was also searched without the limit on moves, which gained 0.1 eV at most. More starts were then made from these states' forms and their relatives' (with other ligands, or more or fewer, on this slab or a like one), and most were first relaxed and ranked with a second learned potential. Such a start led DFT to the given form of [the surface with 3 C₂H₅ on its Sn atom and 3 F fewer] and [the surface with 4 C₂H₅ on its Sn atom and 4 F fewer]. This record's counts and times leave out that ranking, and the starts that weren't kept. Molecules' shapes and spins were searched with the learned potential OrbMol-v2. DFT relaxed the lowest one or few of each, and its own lowest is given. A lower form may exist."}, "known_errors": ["This sort missed our check against the temperatures at which chlorosilanes and TiCl₄ begin to etch fluoride powders, which tests only an order. Over 17 cases, the energy of an atom's whole removal from one flat face in r²SCAN+rVV10 put 28 of 38 like pairs (74%) in the measured order, where the mark was 75% and chance gives 50%. Those cases rest on seven slabs, and no other ligand or sort of surface was tested.", "A search with twice the effort and another seed led DFT to a form of one of the changed surfaces over 0.1 eV lower in 11 of 46 repeated cases (by up to 1.33 eV). Those repeats were made without any deeper search. On halides, slabs with 1.5 to 2.1 times the atoms changed 12 cases' energies by 0.076 eV on average (2.1% of their mean size), and by at most 0.22. VASP, on the same structures and where it found the same total moments, changed 26 cases' energies by 0.035 eV on average (1.3% of their mean size), and by at most 0.18. A finer k-mesh changed 24 cases' energies by 0.007 eV on average (0.2% of their mean size), and by at most 0.08.", "With two or more ligands on the atom, one search alone can miss a far lower form. ", "Molecules and crystals passed our check of the changes between like cases, against measured or tabulated enthalpies, which include the vibrations that these energies lack. r²SCAN+rVV10's mean errors, with their shares of the enthalpies' mean size, were 0.17 eV (5%) for 19 sublimations of halides, 0.10 eV (9%) for 13 gaseous dimers and adducts, 0.31 eV (33%) for 9 gas reactions that each exchange two to four F for Cl (half of it from InF₃ alone) and 0.33 eV (35%) for 4 reactions that form gaseous acetylacetonates. In the first two groups its values mostly lie above the enthalpies. On r²SCAN+rVV10's structures the four shares were 4, 8, 50 and 52% in HSE06-D3(BJ); 11, 10, 39 and 46% in rev-vdW-DF2; 43, 42, 41 and 53% in RPBE; 4, 5, 35 and 24% in ωB97M-V.", "Energies are electronic ones, extrapolated to no smearing, with no zero-point, thermal or entropy terms and no spin–orbit coupling. They hold for this slab and coverage, and the slab's size wasn't varied for this case.", "These are differences between minima. No barrier was calculated, nor any decomposition of the ligands, and each gas is the one written molecule, though some would condense or form larger ones."], "doubts": ["Binding on this face changes with the number of layers. On the bare slab, split water is bound about 0.1 eV (6%) more weakly than with five or six.", "Some of these results are doubtful; see the notes after them."], "values": [{"quantity": "energy to take up the last ligand from its acid", "definition": "[the surface with 3 C₂H₅ on its Sn atom and 3 F fewer] + C₂H₆ → [the surface with 4 C₂H₅ on its Sn atom and 4 F fewer] + HF", "eV": {"r²SCAN+rVV10": 2.35, "HSE06-D3(BJ)": 2.27, "rev-vdW-DF2": 2.0, "RPBE": 2.05, "ωB97M-V": 2.32}, "agreement": "The 4 methods with dispersion agree on the sign, and span 0.35 eV, or 15% of r²SCAN+rVV10's value. RPBE, without dispersion, has the same sign as r²SCAN+rVV10."}, {"quantity": "energy for the atom to leave with its ligands", "definition": "[the surface with 4 C₂H₅ on its Sn atom and 4 F fewer] → [the surface without its Sn atom and 4 F] + Sn(C₂H₅)₄", "eV": {"r²SCAN+rVV10": 1.65, "HSE06-D3(BJ)": 1.67, "rev-vdW-DF2": 1.44, "RPBE": -0.06, "ωB97M-V": 1.64}, "agreement": "The 4 methods with dispersion agree on the sign, and span 0.23 eV, or 14% of r²SCAN+rVV10's value. RPBE, without dispersion, has the opposite sign to r²SCAN+rVV10."}, {"quantity": "energy for the atom to leave as its plain halide", "definition": "[the starting surface] → [the surface without its Sn atom and 4 F] + SnF₄", "eV": {"r²SCAN+rVV10": 5.96, "HSE06-D3(BJ)": 5.73, "rev-vdW-DF2": 4.69, "RPBE": 2.67, "ωB97M-V": 5.98}, "agreement": "The 4 methods with dispersion agree on the sign, and span 1.29 eV, or 22% of r²SCAN+rVV10's value. RPBE, without dispersion, has the same sign as r²SCAN+rVV10."}, {"quantity": "energy of the whole removal from this site", "definition": "[the starting surface] + 4 C₂H₆ → [the surface without its Sn atom and 4 F] + Sn(C₂H₅)₄ + 4 HF", "eV": {"r²SCAN+rVV10": 9.44, "HSE06-D3(BJ)": 8.62, "rev-vdW-DF2": 7.83, "RPBE": 6.23, "ωB97M-V": 9.08}, "agreement": "The 4 methods with dispersion agree on the sign, and span 1.61 eV, or 17% of r²SCAN+rVV10's value. RPBE, without dispersion, has the same sign as r²SCAN+rVV10."}, {"quantity": "energy to take up the last ligand from another reagent", "definition": "[the surface with 3 C₂H₅ on its Sn atom and 3 F fewer] + Zn(C₂H₅)₂ → [the surface with 4 C₂H₅ on its Sn atom and 4 F fewer] + ZnF(C₂H₅)", "eV": {"r²SCAN+rVV10": 1.04, "HSE06-D3(BJ)": 1.06, "rev-vdW-DF2": 0.73, "RPBE": 0.76, "ωB97M-V": 1.06}, "agreement": "The 4 methods with dispersion agree on the sign, and span 0.33 eV, or 32% of r²SCAN+rVV10's value. RPBE, without dispersion, has the same sign as r²SCAN+rVV10."}, {"quantity": "energy of the whole removal from this site by that reagent", "definition": "[the starting surface] + 4 Zn(C₂H₅)₂ → [the surface without its Sn atom and 4 F] + Sn(C₂H₅)₄ + 4 ZnF(C₂H₅)", "eV": {"r²SCAN+rVV10": 4.17, "HSE06-D3(BJ)": 3.75, "rev-vdW-DF2": 2.76, "RPBE": 1.1, "ωB97M-V": 4.03}, "agreement": "The 4 methods with dispersion agree on the sign, and span 1.41 eV, or 34% of r²SCAN+rVV10's value. RPBE, without dispersion, has the same sign as r²SCAN+rVV10."}], "notes": ["In the search for the surface with 3 C₂H₅ on its Sn atom and 3 F fewer, the learned potential met a form 2.25 eV below the given one, in which a ligand broke up or bonded to another atom than a metal's, and which DFT didn't calculate. That form was passed over, so the state may be metastable.", "With 3 C₂H₅, 2 of the surface's own O have changed site. That state's energy includes this, on which the methods can differ much.", "With 3 C₂H₅, the Sn atom has moved 5.2 Å from its site, and is already partly removed.", "In the search for the surface with 4 C₂H₅ on its Sn atom and 4 F fewer, the learned potential met a form 0.27 eV below the given one, in which a ligand broke up or bonded to another atom than a metal's, and which DFT didn't calculate. That form was passed over, so the state may be metastable.", "With 4 C₂H₅, the Sn atom has moved 6.8 Å from its site, and is already partly removed."], "states": {"about": "All of these are r²SCAN+rVV10's, unless a key names another method. An atom's number is its place in the cell, and a bonded neighbour is any atom within about 1.3 times the sum of the covalent radii. A slab's gap and edges are those of the whole thin slab at its k-points, surface states and underside included, so they aren't the material's own. Where a molecule has no bound empty level, its LUMO is a state of its box. The dipole is the whole cell's, and is positive where its positive end is on top. Numbers differ from state to state. Positions are those of the reacting atom, its ligands and their bonded neighbours, or of the atoms around a vacancy, with the vacuum along +z.", "each": [{"state": "the starting surface", "formula": "Sn₄₈O₈₄F₂₄", "bonded_neighbours_Å": {"Sn139": "F151 1.90, O109 2.09, O123 2.09, O131 2.09, O127 2.09, O121 2.09"}, "bonds_that_tie_it_to_the_surface_Å": {"Sn139": [2.09, 2.09, 2.09, 2.09, 2.09]}, "bader_charges_e": {"Sn139": 2.65}, "gap_eV": {"r²SCAN+rVV10": 2.17, "HSE06-D3(BJ)": 3.29}, "band_edges_from_the_vacuum_eV": {"r²SCAN+rVV10": {"highest_filled": -9.93, "lowest_empty": -7.76}, "HSE06-D3(BJ)": {"highest_filled": -10.93, "lowest_empty": -7.64}}, "dipole_e_Å": -0.01, "positions_Å": "O109 7.16 0.92 16.07; O121 9.24 0.74 18.04; O123 6.62 -1.09 18.04; O127 5.08 1.10 18.04; O131 7.70 2.94 18.04; Sn139 7.16 0.92 18.15; F151 7.16 0.92 20.05"}, {"state": "the surface with 3 C₂H₅ on its Sn atom and 3 F fewer", "formula": "Sn₄₈C₆H₁₅O₈₄F₂₁", "other_starts_relaxed_by_dft_lie_higher_by_eV": [0.27, 0.28, 0.3, 0.35, 0.38, 0.77, 1.0], "bonded_neighbours_Å": {"Sn139": "O127 2.09, C161 2.15, C154 2.15, C168 2.19"}, "bonds_that_tie_it_to_the_surface_Å": {"Sn139": [2.09]}, "ligands'_bonds_to_metal_atoms_Å": ["C₂H₅: C154–Sn139 2.15", "C₂H₅: C161–Sn139 2.15", "C₂H₅: C168–Sn139 2.19"], "rise_from_its_starting_place_Å": 3.18, "bader_charges_e": {"Sn139": 1.69, "C154": -0.35, "C161": -0.37, "C168": -0.4, "sum over the ligands": -0.81}, "gap_eV": {"r²SCAN+rVV10": 1.39, "HSE06-D3(BJ)": 2.08}, "dipole_e_Å": 1.83}, {"state": "the surface with 4 C₂H₅ on its Sn atom and 4 F fewer", "formula": "Sn₄₈C₈H₂₀O₈₄F₂₀", "other_starts_relaxed_by_dft_lie_higher_by_eV": [0.52, 0.53, 0.57, 0.88], "bonded_neighbours_Å": {"Sn139": "C153 2.15, C167 2.16, C160 2.16, C174 2.48"}, "bonds_that_tie_it_to_the_surface_Å": {"Sn139": "none"}, "ligands'_bonds_to_metal_atoms_Å": ["C₂H₅: C153–Sn139 2.15", "C₂H₅: C160–Sn139 2.16", "C₂H₅: C167–Sn139 2.16", "C₂H₅: C174–Sn139 2.48, C174–Sn142 2.26"], "rise_from_its_starting_place_Å": 4.23, "bader_charges_e": {"Sn139": 1.55, "C153": -0.35, "C160": -0.35, "C167": -0.34, "C174": -0.52, "sum over the ligands": -1.09}, "gap_eV": {"r²SCAN+rVV10": 1.75, "HSE06-D3(BJ)": 2.71}, "band_edges_from_the_vacuum_eV": {"r²SCAN+rVV10": {"highest_filled": -6.16, "lowest_empty": -4.41}, "HSE06-D3(BJ)": {"highest_filled": -6.93, "lowest_empty": -4.22}}, "dipole_e_Å": 2.42, "positions_Å": "Sn139 10.90 -2.85 22.38; Sn142 11.00 -4.58 18.18; C153 10.64 -0.75 21.98; C154 10.12 -0.09 23.26; H155 11.61 -0.35 21.68; H156 9.94 -0.61 21.16; H157 9.13 -0.46 23.53; H158 10.78 -0.26 24.12; H159 10.05 0.99 23.12; C160 9.09 -3.67 23.25; C161 7.93 -3.71 22.27; H162 8.88 -3.00 24.09; H163 9.31 -4.65 23.67; H164 7.76 -2.75 21.78; H165 7.00 -3.98 22.77; H166 8.08 -4.46 21.49; C167 12.83 -3.33 23.22; C168 13.72 -2.09 23.32; H169 13.27 -4.07 22.55; H170 12.66 -3.81 24.19; H171 13.28 -1.32 23.96; H172 13.90 -1.66 22.34; H173 14.69 -2.35 23.75; C174 10.94 -4.39 20.44; C175 11.20 -5.69 21.19; H176 9.92 -4.01 20.43; H177 11.77 -3.65 20.40; H178 10.91 -5.64 22.25; H179 10.63 -6.50 20.76; H180 12.26 -5.94 21.16"}, {"state": "C₂H₆", "formula": "C₂H₆", "bonded_neighbours_Å": {"H1": "C2 1.09"}, "bader_charges_e": {"H1": -0.02, "C2": 0.06}}, {"state": "HF", "formula": "HF", "bonded_neighbours_Å": {"H1": "F2 0.92"}, "bader_charges_e": {"H1": 0.72, "F2": -0.72}}, {"state": "the surface without its Sn atom and 4 F", "formula": "Sn₄₇O₈₄F₂₀", "other_starts_relaxed_by_dft_lie_higher_by_eV": [0.21, 0.46], "bonded_neighbours_Å": {"O109": "Sn85 1.97, Sn90 1.98", "O121": "Sn135 1.94, Sn143 1.95", "O131": "Sn136 1.94, Sn143 1.95", "O123": "Sn139 1.95, Sn133 1.95", "O127": "Sn139 1.95, Sn134 1.95", "Sn139": "O123 1.95, O127 1.95, O110 2.01, O126 2.16, O129 2.16", "Sn143": "O131 1.95, O121 1.95, O111 2.01, O122 2.11, O132 2.11", "Sn133": "O123 1.95, O128 2.04, O117 2.05, O115 2.06, F144 2.09, F149 2.15"}, "gap_eV": {"r²SCAN+rVV10": 1.68, "HSE06-D3(BJ)": 2.74}, "dipole_e_Å": 1.01, "positions_Å": "O109 7.17 0.92 16.01; O121 9.44 0.78 18.42; O123 6.51 -1.29 18.44; O127 4.86 1.07 18.44; O131 7.81 3.11 18.42; Sn133 7.75 -2.73 18.02; Sn139 4.66 -0.83 18.03; Sn143 9.67 2.67 18.02"}, {"state": "Sn(C₂H₅)₄", "formula": "SnC₈H₂₀", "bonded_neighbours_Å": {"Sn1": "C23 2.17, C2 2.17, C9 2.17, C16 2.17"}, "bader_charges_e": {"Sn1": 1.54, "C2": -0.34, "C9": -0.34, "C16": -0.34, "C23": -0.34}, "homo_lumo_gap_eV": {"r²SCAN+rVV10": 5.81, "HSE06-D3(BJ)": 6.08}, "positions_Å": "Sn1 9.64 9.18 10.37; C2 9.96 8.66 8.29; C3 10.63 9.80 7.51; H4 10.57 7.75 8.25; H5 8.99 8.41 7.85; H6 11.61 10.05 7.94; H7 10.03 10.71 7.54; H8 10.79 9.54 6.46; C9 8.88 7.47 11.46; C10 7.43 7.15 11.13; H11 9.53 6.61 11.23; H12 9.00 7.67 12.53; H13 7.30 6.94 10.06; H14 7.07 6.27 11.68; H15 6.77 7.98 11.38; C16 8.19 10.79 10.44; C17 7.11 10.67 9.36; H18 8.73 11.74 10.33; H19 7.74 10.80 11.43; H20 7.55 10.66 8.36; H21 6.40 11.49 9.40; H22 6.55 9.74 9.46; C23 11.56 9.79 11.18; C24 12.63 8.71 10.99; H25 11.85 10.72 10.70; H26 11.43 10.02 12.24; H27 12.78 8.48 9.93; H28 13.60 9.02 11.39; H29 12.36 7.78 11.49"}, {"state": "SnF₄", "formula": "SnF₄", "bonded_neighbours_Å": {"Sn1": "F5 1.88, F4 1.88, F2 1.88, F3 1.88"}, "bader_charges_e": {"Sn1": 2.72, "F5": -0.68}}, {"state": "Zn(C₂H₅)₂", "formula": "ZnC₄H₁₀", "bonded_neighbours_Å": {"Zn1": "C2 1.93, C9 1.93"}, "bader_charges_e": {"Zn1": 0.78, "C9": -0.31}}, {"state": "ZnF(C₂H₅)", "formula": "ZnC₂H₅F", "bonded_neighbours_Å": {"Zn1": "F2 1.74, C3 1.90"}, "bader_charges_e": {"Zn1": 0.99, "F2": -0.72, "C3": -0.27}}]}, "notes_on_the_results": {"doubts": ["In the surface with 4 C₂H₅ on its Sn atom and 4 F fewer no anion ties that atom to the surface, and SnC₈H₂₀ is held as a cation, with a Bader charge of +0.5. So that state is an ion pair, and not an adsorbed neutral molecule."]}, "run_times": ["r²SCAN+rVV10 relaxation in our DFT code, with the learned potential PET-MAD choosing the steps, 20 runs (151 to 180 atoms): 72 to 840 s each on 16 vCPUs (AMD EPYC, AMD EPYC 9755, Intel Xeon).", "r²SCAN+rVV10 single point in our DFT code, with a search for lower electronic states, 20 runs (151 to 180 atoms): 98 to 704 s each on 16 vCPUs (AMD EPYC, AMD EPYC 9755, Intel Xeon, Intel Xeon 6975P-C).", "search for low forms with the learned potential PET-MAD and D3(BJ), 11 runs (151 to 180 atoms): 2,143 to 5,956 s each on 16 vCPUs (AMD EPYC, Intel Xeon).", "search for low forms with the learned potential PET-MAD and D3(BJ) (156 atoms): 2,001 s on 32 vCPUs (Intel Xeon).", "rev-vdW-DF2 single point in our DFT code, with a search for lower electronic states, 5 runs (151 to 180 atoms): 67 to 197 s each on 16 vCPUs (AMD EPYC, AMD EPYC 9755, Intel Xeon).", "RPBE single point in our DFT code, with a search for lower electronic states, 5 runs (151 to 180 atoms): 55 to 172 s each on 16 vCPUs (AMD EPYC, AMD EPYC 9755, Intel Xeon).", "HSE06-D3(BJ) single point in our DFT code, with a search for lower electronic states (156 atoms): 15 s on one H200.", "ωB97M-V single point in our DFT code, with a search for lower electronic states (156 atoms): 35 s on one H200.", "HSE06-D3(BJ) single point in our DFT code, with a search for lower electronic states, 2 runs (174 to 180 atoms): 22 to 25 s each on one H100.", "ωB97M-V single point in our DFT code, with a search for lower electronic states, 2 runs (174 to 180 atoms): 42 to 46 s each on one H100.", "search for a molecule's low forms with the learned potential OrbMol-v2, 6 runs (2 to 29 atoms): 11 to 92 s each on 8 vCPUs (AMD EPYC, Intel Xeon).", "r²SCAN+rVV10 relaxation of a molecule in our DFT code, with the learned potential OrbMol-v2 choosing the steps, 6 runs (2 to 29 atoms): 12 to 85 s each on 16 vCPUs (AMD EPYC, Intel Xeon).", "r²SCAN+rVV10 single point of a molecule in our DFT code, with a search for lower electronic states, 5 runs (2 to 15 atoms): 32 to 51 s each on 8 vCPUs (AMD EPYC).", "rev-vdW-DF2 single point of a molecule in our DFT code, with a search for lower electronic states, 5 runs (2 to 15 atoms): 18 to 36 s each on 8 vCPUs (AMD EPYC).", "RPBE single point of a molecule in our DFT code, with a search for lower electronic states, 5 runs (2 to 15 atoms): 9 to 18 s each on 8 vCPUs (AMD EPYC).", "HSE06-D3(BJ) single point of a molecule in our DFT code, with a search for lower electronic states, 2 runs (2 to 8 atoms): 19 to 24 s each on 8 vCPUs (AMD EPYC).", "ωB97M-V single point of a molecule in our DFT code, with a search for lower electronic states, 2 runs (2 to 8 atoms): 65 to 66 s each on 8 vCPUs (AMD EPYC).", "HSE06-D3(BJ) single point in our DFT code, with a search for lower electronic states, 2 runs (151 atoms): 732 to 964 s each on 16 vCPUs (AMD EPYC, Intel Xeon).", "ωB97M-V single point in our DFT code, with a search for lower electronic states, 2 runs (151 atoms): 1,204 to 1,850 s each on 16 vCPUs (AMD EPYC, Intel Xeon).", "r²SCAN+rVV10 single point of a molecule in our DFT code, with a search for lower electronic states (29 atoms): 94 s on 16 vCPUs (AMD EPYC 9755).", "rev-vdW-DF2 single point of a molecule in our DFT code, with a search for lower electronic states (29 atoms): 134 s on 16 vCPUs (Intel Xeon Platinum 8259CL).", "RPBE single point of a molecule in our DFT code, with a search for lower electronic states (29 atoms): 23 s on 16 vCPUs (Intel Xeon 6975P-C).", "HSE06-D3(BJ) single point of a molecule in our DFT code, with a search for lower electronic states (29 atoms): 12 s on one H100.", "ωB97M-V single point of a molecule in our DFT code, with a search for lower electronic states (29 atoms): 22 s on one H100.", "HSE06-D3(BJ) single point of a molecule in our DFT code, with a search for lower electronic states, 3 runs (5 to 15 atoms): 10 to 13 s each on one H200.", "ωB97M-V single point of a molecule in our DFT code, with a search for lower electronic states, 3 runs (5 to 15 atoms): 13 to 20 s each on one H200."]}